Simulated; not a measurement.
{"formula": "Ba4NiI3", "space_group": "P2/c", "property": "Bader charges", "method": {"name": "r²SCAN+rVV10, with Bader's analysis of the density", "program": "our DFT code", "known_error": "In our tests on over 100 crystals, our DFT code's and VASP's mean charges of an element differed by 0.01 e in the median, and by about 0.3 e at most, in perchlorates, where our DFT code's match a calculation with all the electrons."}, "notes": ["Sites are numbered by element in the order of the structure's list, and are given only where an element's atoms differ by 0.05 e or more.", "A Bader charge is not an oxidation state: in a salt it's usually smaller, and in an alloy it also counts how the atoms share the space.", "Our own script averages the atoms' charges, and gives any maximum of the density on a bond between two like atoms of a non-metal or metalloid to those atoms.", "The values leave out spin–orbit coupling.", "The remaining notes are on the crystal's structure and ground state.", "Without a U, the gap in r²SCAN+rVV10 of a compound with moments on an open d shell can be several times too narrow.", "r²SCAN+rVV10 can choose the wrong magnetic order, or give one to a crystal that really has none."], "caution": "Some of these results are doubtful; see the notes after them.", "values": {"mean_charges_e": null}, "structure": {"cell": {"a": 8.834, "b": 9.949, "c": 8.206, "beta": 109.18}, "sites": [["Ba", "4g", 0.2006, 0.1027, 0.5009], ["Ba", "4g", 0.2221, 0.3347, 0.9664], ["Ni", "2e", 0, 0.874, 0.25], ["I", "2e", 0, 0.3884, 0.25], ["I", "2f", 0.5, 0.1237, 0.25], ["I", "2f", 0.5, 0.6085, 0.25]], "relaxed_in": "r²SCAN+rVV10", "starting_structure": "a calculated one from the Alexandria database"}, "ground_state": {"method": "r²SCAN+rVV10", "program": "our DFT code", "energy_above_hull_meV_per_atom": 15, "magnetic_order": "antiferromagnetic"}, "notes_on_the_results": {"notes": ["A run for this analysis departs from the ground state's: a moment differs by 0.71 μB. So one of the two isn't converged, or they are in different states. For that reason its figures, which follow, don't count as the crystal's values.", "Bader charges, in e, as each element's mean: Ba +1.15, Ni −2.00 and I −0.87.", "Where an element's atoms differ, their charges by site are: Ba1 +1.11 and Ba2 +1.20.", "The atoms' regions have mean volumes, in Å³, of: Ba 33.0, Ni 44.2 and I 54.8.", "The remaining notes are on the crystal's structure and ground state.", "The ground state's band edges weren't searched for again with spin–orbit coupling, so its gap with that may be too wide."]}, "run_times": {"this_property": ["Our DFT code, r²SCAN+rVV10 single point with Bader charges (32 atoms, 36 k-points, spin-polarised): 2.3 min on 16 vCPUs (AMD EPYC)."]}}